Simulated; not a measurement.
{"step": "SiClI* → SiCl* + I*", "face": "C49-TiSi₂(021)", "about": "Part of a network of reactions for the thermal atomic layer deposition of TiSi2 on itself. The slab was cut from the crystal at rev-vdW-DF2's lattice (a = 3.537, b = 13.585, c = 3.572 Å), and is 8.6 Å thick, with its lowest 56% of atoms held and Si outermost. In rev-vdW-DF2 it had the lowest surface energy, by only 0.1%, of 34 endings of 9 low-index faces that aren't polar, each in its smallest cell, at chemical potentials midway between those of the film's equilibria with its two neighbouring solids. In rev-vdW-DF2's tests of this slab with Cl, CO and an adatom, a finer k-mesh than the energies' moved an energy of adsorption by up to 0.010 eV (0.7%), a wider cell (where the site was the same) by 0.01 eV (0.8%), and more held layers by 0.04 eV (3.3%), where the percentages are of those energies' mean size. By rev-vdW-DF2's static energies this ending would take up more Si even at the film's Si-poor limit, so a lone fragment here binds to a face that would probably be partly covered. The solid TiSi2 of a cycle's reactions is the usual form, against which this one's static energy is -0.015 eV an atom in rev-vdW-DF2. The film is taken to be this form of the crystal, though it may grow in another, or be amorphous.", "method": "Plane-wave PAW DFT in our DFT code. rev-vdW-DF2 made the structures and vibrations, from starts that learned potentials proposed, and r²SCAN+rVV10, optB88-vdW and RPBE are single points on those structures. optB88-vdW is close kin to rev-vdW-DF2, so their agreement shows little, and RPBE has no dispersion, so it binds large fragments too weakly. A star marks what is adsorbed. Each fragment is alone in its cell on a clean face, where a film that grows is crowded and rough. Energies are electronic, with no zero-point energy unless they say so. The slab is Ti30Si60, with its lowest 50 atoms held, in a cell of 1.36 nm² by 25 Å, with a dipole correction. Its k-mesh is 2×2 shifted for structures and 3×3 for energies, which are extrapolated from a Gaussian smearing of 0.2 eV. Each energy had a search for lower electronic states. rev-vdW-DF2's also tested for a magnet, and the other methods have spin only where it found one. Wavenumbers are with the slab held still, so by the reduced mass the stretch of a bond to one of its atoms is too low, by up to about half where that atom is much the lighter. Reactants and products are each at their lowest found, and apart, from runs that aren't among those timed here. Atoms count as bonded within 1.22 times the sum of their covalent radii plus 0.1 Å, and hollows of different stacking aren't told apart.", "search": "The learned potential PET-MAD began 18 scans and 40 guesses with the bonds half made, and refined the lowest, which it also tried at 24 other places. Another learned potential climbed from 32 copies of the lowest tops. DFT tried 4 of the lowest paths, and a lower one may exist. Moves between sites and conformers are taken to be faster than the step. One calculator jumped between all these structures, which is the likely cause of any warning on its trajectory's energy.", "known_errors": ["Against 15 barriers of small molecules on Ru, Rh, Ir and NiAl, derived from measurements (three are those of functionals that match molecular beams, one of them RPBE), the mean absolute error was 0.41 eV (46% of the mean size) in rev-vdW-DF2, 0.50 (55%) in r²SCAN+rVV10, 0.35 (39%) in optB88-vdW and 0.16 (18%) in RPBE. On average rev-vdW-DF2 put the 7 from the gas 0.56 eV (77%) too low, the 5 splittings on the surface 0.29 eV (31%) too low and the 3 recombinations 0.28 eV (22%) too high. In rev-vdW-DF2, 29 differences between them of over 0.2 eV (0.87 on average) were 58% off, and 86% had the right sign. So rev-vdW-DF2 missed our pass mark (0.2 eV and 25%, with differences under 50% off and 85% right in sign). RPBE met it. Trends between faces are barely tested. No measured case had a halogen, a precursor or a large ligand, or was on Mo or a silicide.", "A random 162 steps were searched again on PET-MAD alone, about three times as hard and from another seed. In rev-vdW-DF2 its top was over 0.1 eV lower (about 14% of a typical barrier) in 24, and that much higher in 11. Only 10 of the lower ones were converged saddles that lead to the products, and those were at most 0.5 eV lower.", "As a test of the program alone, VASP made r²SCAN+rVV10 single points on the same structures for 1099 steps of smaller fragments without spin. Its barriers differed from our DFT code's by a mean 0.004 eV (0.6% of their mean size), and by at most 0.03."], "outcome": "The top is a saddle that was converged on DFT's forces, with a negative curvature along its mode. DFT relaxations from its two sides gave the structures before and after it. Those could stop at 0.05 eV/Å, so either may be a shelf and no true minimum. The saddle's mode hardly changes the reacting Si–I distance, so it's mainly another motion, such as a turn, a slide or an approach to the slab.", "top_above_the_reactants_eV": {"rev-vdW-DF2": 0.17, "r²SCAN+rVV10": 0.29, "optB88-vdW": 0.25, "RPBE": 0.42, "range": "0.25 eV, 88% of their mean size (0.12 eV without RPBE)"}, "reaction_energy_eV": {"rev-vdW-DF2": -0.85, "r²SCAN+rVV10": -0.89, "optB88-vdW": -0.73, "RPBE": -0.7, "range": "0.19 eV, 24% of their mean size (0.16 eV without RPBE)", "signs": "agree"}, "rates": {"about": "By transition-state theory, at kT/h over the highest in free energy of the top and the two sides, with no tunnelling, diffusion or count of equivalent paths. Where two fragments meet, a constant is per site, and is to be multiplied by both coverages. The adsorbate's atoms vibrate harmonically on a rigid slab, with imaginary modes and those under 50 cm⁻¹ raised to that, which understates the entropy of what is loosely bound.", "°C": [200, 300, 400], "forward": {"rev-vdW-DF2_zero_point_change_to_the_top_eV": -0.02, "rev-vdW-DF2_prefactor_over_the_top_at_300_°C_per_s": "4.6e+12", "log10_rate_constant_per_s": {"rev-vdW-DF2": [11.0, 11.3, 11.6], "r²SCAN+rVV10": [9.8, 10.3, 10.7], "optB88-vdW": [10.2, 10.7, 11.0], "RPBE": [8.3, 9.1, 9.6], "range": [2.7, 2.2, 2.0], "range_without_RPBE": [1.2, 1.0, 0.9]}}, "backward": {"rev-vdW-DF2_zero_point_change_to_the_top_eV": -0.01, "rev-vdW-DF2_prefactor_over_the_top_at_300_°C_per_s": "4.3e+12", "log10_rate_constant_per_s": {"rev-vdW-DF2": [1.8, 3.7, 5.1], "r²SCAN+rVV10": [0.2, 2.4, 3.9], "optB88-vdW": [2.3, 4.1, 5.4], "RPBE": [0.7, 2.8, 4.3], "range": [2.1, 1.7, 1.5], "range_without_RPBE": [2.1, 1.7, 1.5]}}}, "in_rev-vdW-DF2": {"apart": {"SiClI*": "Si to 2 Si", "I*": "I to 1 Si and 1 Ti", "SiCl*": "Si to 4 Si and 2 Ti"}, "along_the_path": {"before": {"eV_against_the_top_on_the_structures_mesh": -0.15, "parting_Si2–I3_Å": 2.89, "bonded": "Si to 1 Si and 1 Ti; I to 1 Si and 1 Ti"}, "top": {"eV_against_the_top_on_the_structures_mesh": 0.0, "parting_Si2–I3_Å": 2.73, "bonded": "Si to 2 Si and 1 Ti; I to 1 Si and 1 Ti"}, "after": {"eV_against_the_top_on_the_structures_mesh": -0.54, "parting_Si2–I3_Å": 4.03, "bonded": "Si to 2 Si and 2 Ti; I to 1 Si and 1 Ti"}}, "at_the_top": {"bonds_to_the_slab_Å": {"Si2–Ti(s)": [2.43], "Si2–Si(s)": [2.57, 2.7], "I3–Si(s)": [2.72], "I3–Ti(s)": [3.0]}, "own_bonds_Å": {"Cl1–Si2": 2.08, "Si2–I3": 2.73}, "bader_charge_e": -0.33, "bader_charges_e": {"Cl1": -0.72, "Si2": 0.73, "I3": -0.34}, "work_function_eV": {"clean": 4.95, "with_it": 4.7}, "d_band_centre_of_the_bonded_atoms_when_clean_eV": 1.01, "largest_move_of_a_slab_atom_Å": 0.37, "wavenumbers_cm-1": "40i 44 55 81 84 106 136 226 524", "structure_Å": "Cl1 0.00 0.00 3.04; Si2 0.39 -0.54 1.08; I3 1.74 -2.84 1.67; Ti(s) 0.06 0.27 -1.19; Si(s) -1.60 -1.73 -0.30; Si(s) 2.52 0.54 0.12; Ti(s) 2.75 -2.07 -1.05; Si(s) 0.96 -4.16 -0.57"}}, "run_times": ["a search for a fragment's poses with the learned potential PET-MAD (93 atoms): 550 s on 16 vCPUs (Intel Xeon).", "a search for a step's saddles with the learned potential PET-MAD (93 atoms): 1,075 s on 16 vCPUs (Intel Xeon).", "rev-vdW-DF2 search for a saddle and its ends in our DFT code, with the learned potential PET-MAD choosing the steps, 2 runs (93 atoms): 432 to 1,140 s each on 16 vCPUs (AMD EPYC).", "rev-vdW-DF2 relaxation of a slab in our DFT code (90 atoms): 52 s on 16 vCPUs (Intel Xeon).", "rev-vdW-DF2 single point on a slab in our DFT code, with a search for lower electronic states, 3 runs (90 to 93 atoms): 31 to 283 s each on 16 vCPUs (AMD EPYC, Intel Xeon).", "r²SCAN+rVV10 single point on a slab in our DFT code, with a search for lower electronic states, 2 runs (90 to 93 atoms): 99 to 119 s each on 16 vCPUs (AMD EPYC).", "optB88-vdW single point on a slab in our DFT code, with a search for lower electronic states, 2 runs (90 to 93 atoms): 33 to 40 s each on 16 vCPUs (AMD EPYC).", "RPBE single point on a slab in our DFT code, with a search for lower electronic states, 2 runs (90 to 93 atoms): 44 to 50 s each on 16 vCPUs (AMD EPYC).", "searches for saddles and their ends with a learned potential, and not DFT (93 atoms): 20 s on one shared H100.", "rev-vdW-DF2 force constants of an adsorbate by finite differences in our DFT code (93 atoms): 345 s on 16 vCPUs (AMD EPYC)."]}